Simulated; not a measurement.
{"formula": "Gd2Au5Al10Si2", "space_group": "I4/mmm", "property": "surface energy and work function", "of": {"face": "(1 0 1)", "termination": "Al, with Au at 0.16 Å and Si at 0.41 Å beneath it as cut"}, "method": {"name": "r²SCAN on a slab", "program": "dft", "known_error": "In our r²SCAN tests on four faces of Fe and Ni, work functions were 0.25 to 1.0 eV too low, and Fe's mean surface energy matched measurement; other magnets' are untested."}, "notes": ["The slab was started in the crystal's magnetic order, and no other was tried at the face.", "The surface stress is rough: in our test on one face of a metal, it went from 0.8 to 1.9 N/m with the mesh and the thickness.", "The moments are sizes, for each element's outermost atoms, however deep those lie. Each is within a sphere whose radius is about 0.4 of its atom's shortest bond, so a change in that bond at the face changes the value by that alone.", "The slab is bare and stoichiometric. A learned potential (PET-OMat, with Tb for Gd) chose its cut and starting positions, from which r²SCAN relaxed it. A reconstruction may have been missed, and no other thickness was tried.", "The values leave out spin–orbit coupling.", "The remaining notes are on the crystal's structure and ground state.", "r²SCAN can choose the wrong magnetic order in a metal."], "caution": "The crystal's structure or ground state is in some doubt; see the notes after the results.", "structure": {"cell": {"a": 4.251, "c": 38.877}, "sites": [["Gd", "4e", 0, 0, 0.1104], ["Au", "2a", 0, 0, 0], ["Au", "4e", 0, 0, 0.2116], ["Au", "4e", 0, 0, 0.4249], ["Al", "4d", 0, 0.5, 0.25], ["Al", "8g", 0, 0.5, 0.0384], ["Al", "8g", 0, 0.5, 0.1746], ["Si", "4e", 0, 0, 0.3633]], "relaxed_in": "r²SCAN", "starting_structure": "a calculated one from the Open Quantum Materials Database", "slab": {"atoms": 114, "thickness_A": 12.7, "surface_cell": {"a": 4.25, "b": 39.11, "gamma": 90.0}}}, "values": {"surface_energy_J_per_m2": 1.23, "work_function_eV": 4.38, "tensile_surface_stress_averaged_over_directions_N_per_m": 0.9, "outer_atoms_move_out_from_slab_middle_A": {"Al": -0.4}, "moment_within_spheres_of_topmost_atoms_μB": {"Gd": 7.15}, "their_moment_within_spheres_in_the_crystal_μB": {"Gd": 7.14}}, "ground_state": {"method": "r²SCAN", "program": "dft", "energy_above_hull_meV_per_atom": 17, "magnetic_order": "antiferromagnetic", "kind_of_order_is_decided_in_this_method": false}, "notes_on_the_results": {"notes": ["The cut breaks 9.6 Au–Al (2.56 to 2.60 Å), 4.8 Gd–Al (3.28 to 3.51 Å), 4.8 Gd–Au (3.30 Å), 4.8 Gd–Si (3.18 Å) and 2.4 Al–Si (2.59 Å) bonds per nm², besides 13.2 Al–Al (2.98 to 3.01 Å) contacts, for the two new faces together.", "The remaining notes are on the crystal's structure and ground state.", "The magnetic order is undecided, since the lowest states are too close to rank with confidence."]}, "run_times": {"this_property": ["The learned potential PET-OMat, first guess at the structure, which DFT may not use (38 atoms): 8 s on 4 vCPUs (AMD EPYC).", "The learned potential PET-OMat, screening and relaxations of candidate slabs, 5 runs: from 9 s (at most 96 atoms) to 6.8 min (at most 157 atoms, 10 faces) on 16 vCPUs (AMD EPYC), summing to 14 min.", "r²SCAN relaxation in a fixed cell, 4 runs (spin-polarised, cell with vacuum): from 71 s (38 atoms, 81 k-points, 5 steps) to 5.0 min (114 atoms, 9 k-points, 6 steps) on 16 vCPUs (AMD EPYC), summing to 13 min.", "r²SCAN single point, 8 runs (spin-polarised): from 64 s (38 atoms, 338 k-points) to 11 min (114 atoms, 26 k-points, cell with vacuum) on 16 vCPUs (AMD EPYC), summing to 31 min.", "Together these used 16 vCPU-hours.", "These runs were for 4 cuts of its faces together."]}}